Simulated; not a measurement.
{"formula": "Ba3Pt", "space_group": "Cmcm", "property": "plasma frequency and Fermi velocity", "method": {"name": "r²SCAN+rVV10", "program": "The DFT code and BoltzTraP2 26.3.1", "known_error": "In our tests on 28 metals, its plasma frequencies missed the measured ones by 13% in the median and were mostly too high, most of all in the magnets Fe and FeSn, at 1.7 and 2.6 times the measured."}, "notes": ["BoltzTraP2 interpolated the bands from 1938 irreducible k-points. The sums over the Fermi surface are at 300 K, without spin–orbit coupling. The plasma frequency is Drude's, unscreened. All electrons are taken to have one mean free path λ, which isn't calculated. Correlations that make electrons heavier are left out."], "caution": "The crystal's structure or ground state is in some doubt; see the notes after the results.", "values": {"plasma_frequency_eV": 1.75, "rms_fermi_velocity_1e5_m_per_s": 2.94, "resistivity_times_mean_free_path_1e-16_ohm_m2": 51.0, "lowest_plasma_frequency_eV": 1.72, "highest_plasma_frequency_eV": 1.78, "resistivity_times_mean_free_path_along_best_axis_1e-16_ohm_m2": 50.1, "resistivity_times_mean_free_path_along_worst_axis_1e-16_ohm_m2": 52.7}, "structure": {"cell": {"a": 4.375, "b": 14.786, "c": 10.746}, "sites": [["Ba", "4c", 0, 0.093, 0.25], ["Ba", "8f", 0, 0.3497, 0.075], ["Pt", "4c", 0, 0.7404, 0.25]], "relaxed_in": "r²SCAN+rVV10", "starting_structure": "a calculated one from the Open Quantum Materials Database"}, "ground_state": {"method": "r²SCAN+rVV10", "program": "dft", "energy_above_hull_meV_per_atom": 63, "magnetic_order": "none"}, "notes_on_the_results": {"notes": ["The plasma frequency is 1.78 eV along b, 1.73 along c and 1.72 along a, with a root mean square of 1.75. On their own k-mesh, these sums have 0.59 states per eV and atom at the Fermi level.", "The resistivity times λ is 50.1 × 10⁻¹⁶ Ω m² along b, 50.2 along a and 52.7 along c, with a harmonic mean of 51.0.", "The remaining notes are on the crystal's structure and ground state.", "The crystal lies 63 meV per atom above another structure of this formula, one from our own calculations in space group R-3."]}, "run_times": {"this_property": ["r²SCAN+rVV10 single point with band energies, 10 runs (8 atoms, 144 k-points): from 7 s (bands at 66 k-points) to 43 s (bands at 969 k-points) on 16 vCPUs, summing to 3.2 min.", "BoltzTraP2, band interpolation and Boltzmann transport, 5 runs (8 atoms, 7 bands): from 3 s (66 irreducible k-points) to 18 s (1,938 irreducible k-points) on 4 vCPUs (Intel Xeon), summing to 31 s.", "Together these used 54 vCPU-minutes."]}}